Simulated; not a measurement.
{"material": "amorphous Sn₆₄Zn₂₅Ge₁₁ oxide", "family": "amorphous oxide semiconductors", "design": {"base": "Sn", "second": "Zn", "second_percent": 25, "third": "Ge", "third_percent": 11, "fourth": null, "fourth_percent": 0}, "nominal_atomic_percent": {"Ge": 4.0, "O": 63.64, "Sn": 23.27, "Zn": 9.09}, "method": "One cell of this glass, which learned potentials quenched from the melt and DFT then relaxed. One cell's values scatter about the glass's. Springs kept the hot anions from pairing. So fast a quench leaves more disorder than a real glass has, and the composition may really crystallise or unmix. VASP then calculated the cells in r²SCAN+rVV10 at one k-point, without spin. A cell counts as relaxed if no force is over 0.15 eV/Å. A learned potential proposes how the ions follow a strain or a field, and directions in which it slides are pinned. That can leave one cell's modulus a fifth too high. The moduli are Voigt's averages, an upper bound. Neighbours are counted within 1.32 times the cation's usual distance to its three nearest anions, and their means are over the cations. The mean bond length averages each kind of bond's median. The formation energy is from the elements' crystals and molecules, whose runs had their own cutoff and k-meshes, with no correction. The electrons' responses are plain r²SCAN's. ε∞ is from our DFT code, by perturbation theory on a 3×3×3 mesh, with the cells as VASP had relaxed them. The ions' part of κ is VASP's, with Born charges from a finite field at one k-point. The spectrum is VASP's, of independent electrons on a 3×3×3 mesh, with the empty bands raised by HSE06's shift. Tauc's line is fitted where α is 30,000 to 200,000 per cm, and no gap is given where it ends well below the cells' lowest transitions. The index is at 633 nm, from our DFT code's ε∞, with that spectrum's dispersion.", "check_against_measurements": {"summary": "Against measurements on dense films and bulk glasses of oxides and oxynitrides, this method's mean error, and its root-mean-square error in a change, were: density 1% low and 5% (45 cases); Young's modulus 18% low and 21% (29 cases); index 1% high and 3% (34 cases); dielectric constant κ 3% low and 37% (76 cases); Tauc gap 13% low and 23% (31 cases, and 1 with no value). Over amorphous materials of all sorts, they were 1% high and 2% for 50 bond lengths, and 1% high and 13% for 53 coordination numbers. No formation energy or thermal conductivity was compared. Those cases had ε∞ from VASP's finite field at one k-point, so the index and κ with our DFT code's ε∞ haven't been compared with measurements.", "properties": {"density": {"bar": "met", "least_change_taken_as_resolved": "12%"}, "Young's modulus": {"bar": "missed, with an error in a change of 21% (23% among films), against a bar of 11% and 64% for predicting no change", "least_change_taken_as_resolved": "26%"}, "refractive index": {"bar": "missed, with an error in a change of 4.1% among films, against a bar of 3.5% and 19% for predicting no change", "least_change_taken_as_resolved": "7%"}, "dielectric constant κ": {"bar": "missed, with an error in a change of 37% (45% among films), against a bar of 15% and 90% for predicting no change", "least_change_taken_as_resolved": "57%"}, "mean bond length": {"bar": "missed, with an error in a change of 2.7% among films, against a bar of 2% and 22% for predicting no change", "least_change_taken_as_resolved": "4%"}, "mean coordination number": {"bar": "missed, with an error in a change of 13% (15% among films), against a bar of 10% and 69% for predicting no change", "least_change_taken_as_resolved": "17%"}}}, "atoms_in_the_cell": {"Ge": 4, "O": 63, "Sn": 23, "Zn": 9}, "density_g_per_cm3": 6.132, "youngs_modulus_gpa": 108.748, "mean_coordination": 5.306, "mean_bond_length_angstrom": 2.028, "formation_energy_ev_per_atom": -1.713, "static_dielectric_constant": 14.302, "refractive_index": 2.084, "bulk_modulus_gpa": 96.717, "shear_modulus_gpa": 41.425, "electronic_dielectric_constant": 4.136, "hse06_gap_between_levels_at_gamma_ev": 2.439, "failures": [], "structure_from_the_learned_potential": {"cubic_cell_side_angstrom": 10.79, "positions_angstrom": {"Ge": [[3.705, 8.809, 7.098], [0.021, 0.649, 5.619], [7.874, 2.174, 3.795], [6.412, 8.625, 8.557]], "O": [[2.524, 10.61, 2.063], [6.714, 1.353, 8.733], [3.713, 7.129, 6.57], [0.903, 0.855, 7.107], [10.089, 2.244, 5.128], [4.548, 3.585, 4.953], [9.45, 3.609, 0.771], [8.771, 1.045, 7.184], [1.935, 0.6, 10.245], [8.199, 7.43, 10.234], [8.39, 10.65, 10.708], [3.167, 2.466, 2.092], [7.701, 9.434, 7.644], [0.22, 0.919, 1.462], [1.437, 5.229, 6.035], [6.2, 6.917, 8.266], [8.797, 1.008, 2.891], [10.105, 1.594, 9.625], [3.142, 5.654, 1.661], [6.223, 1.79, 3.332], [3.997, 0.621, 4.405], [6.723, 4.992, 10.41], [0.079, 3.514, 7.689], [1.071, 0.246, 4.238], [9.573, 4.714, 5.745], [1.566, 3.496, 10.261], [8.948, 6.805, 7.407], [8.251, 3.821, 3.248], [7.276, 9.345, 2.393], [6.851, 10.408, 5.022], [6.775, 5.66, 5.028], [10.521, 8.977, 2.158], [3.768, 5.968, 9.761], [8.731, 7.815, 4.53], [5.207, 0.225, 1.427], [9.649, 10.159, 5.203], [10.506, 5.787, 3.642], [2.937, 2.341, 7.825], [5.267, 9.507, 7.463], [6.196, 9.165, 10.207], [4.469, 8.951, 3.397], [7.345, 2.203, 0.675], [0.643, 3.476, 2.721], [8.02, 6.204, 2.071], [0.508, 6.225, 0.88], [7.618, 4.148, 7.609], [2.138, 7.819, 3.647], [0.166, 8.912, 10.144], [4.443, 3.113, 10.503], [5.179, 1.609, 6.764], [1.904, 2.67, 4.796], [2.642, 9.562, 5.975], [5.008, 4.205, 7.662], [4.574, 0.671, 9.801], [5.344, 7.058, 1.195], [2.422, 8.319, 0.783], [9.703, 5.332, 9.329], [5.7, 4.338, 2.009], [2.869, 8.974, 8.621], [1.083, 6.697, 8.833], [10.161, 9.573, 7.77], [0.462, 7.663, 6.471], [7.468, 2.562, 5.531]], "Sn": [[1.017, 9.925, 0.854], [7.578, 4.223, 1.311], [6.851, 0.438, 6.814], [3.636, 7.542, 2.154], [2.694, 9.891, 4.001], [3.451, 2.08, 5.799], [3.495, 1.21, 0.632], [0.541, 4.255, 0.924], [0.485, 4.099, 4.632], [9.111, 2.975, 6.866], [4.835, 2.392, 8.673], [4.677, 5.019, 0.43], [9.272, 8.489, 6.318], [1.122, 2.058, 8.858], [6.161, 4.119, 6.028], [9.282, 1.519, 0.759], [6.462, 0.456, 10.615], [5.784, 10.569, 3.344], [8.519, 5.86, 4.112], [7.148, 7.864, 1.076], [10.753, 5.632, 7.491], [7.814, 5.788, 8.872], [0.982, 8.651, 8.294]], "Zn": [[0.368, 7.269, 2.64], [4.702, 3.068, 3.065], [2.172, 6.7, 10.496], [4.287, 5.962, 7.973], [1.485, 1.703, 2.892], [9.252, 0.01, 8.897], [2.035, 6.972, 5.443], [9.104, 9.742, 3.294], [10.114, 7.079, 10.366]]}}, "structure_relaxed_by_dft": {"cubic_cell_side_angstrom": 10.773, "positions_angstrom": {"Ge": [[3.712, 8.796, 7.079], [0.013, 0.64, 5.62], [7.879, 2.172, 3.804], [6.406, 8.603, 8.548]], "O": [[2.526, 10.596, 2.055], [6.715, 1.35, 8.72], [3.719, 7.115, 6.54], [0.911, 0.833, 7.107], [10.065, 2.242, 5.125], [4.538, 3.583, 4.95], [9.447, 3.611, 0.776], [8.763, 1.03, 7.168], [1.929, 0.593, 10.214], [8.181, 7.423, 10.205], [8.38, 10.626, 10.7], [3.157, 2.474, 2.078], [7.69, 9.41, 7.624], [0.225, 0.919, 1.459], [1.442, 5.213, 6.025], [6.175, 6.897, 8.252], [8.788, 1.006, 2.879], [10.078, 1.598, 9.602], [3.135, 5.636, 1.68], [6.222, 1.788, 3.337], [3.992, 0.618, 4.405], [6.711, 4.99, 10.397], [0.092, 3.5, 7.674], [1.065, 0.244, 4.234], [9.552, 4.704, 5.75], [1.579, 3.48, 10.25], [8.922, 6.791, 7.39], [8.236, 3.828, 3.253], [7.264, 9.341, 2.387], [6.846, 10.385, 5.013], [6.756, 5.666, 5.032], [10.5, 8.961, 2.149], [3.75, 5.942, 9.748], [8.689, 7.806, 4.521], [5.201, 0.235, 1.425], [9.623, 10.138, 5.193], [10.491, 5.782, 3.655], [2.933, 2.342, 7.817], [5.266, 9.505, 7.457], [6.181, 9.156, 10.197], [4.468, 8.941, 3.392], [7.332, 2.205, 0.666], [0.634, 3.473, 2.723], [8.004, 6.204, 2.064], [0.509, 6.222, 0.872], [7.597, 4.131, 7.612], [2.137, 7.81, 3.641], [0.172, 8.905, 10.116], [4.449, 3.105, 10.488], [5.175, 1.6, 6.749], [1.902, 2.675, 4.797], [2.634, 9.552, 5.966], [4.996, 4.198, 7.655], [4.561, 0.662, 9.77], [5.33, 7.052, 1.179], [2.428, 8.312, 0.784], [9.692, 5.313, 9.307], [5.7, 4.331, 2.015], [2.877, 8.939, 8.609], [1.086, 6.696, 8.799], [10.14, 9.561, 7.749], [0.448, 7.649, 6.442], [7.456, 2.561, 5.535]], "Sn": [[1.014, 9.91, 0.852], [7.572, 4.217, 1.307], [6.842, 0.433, 6.801], [3.635, 7.529, 2.156], [2.686, 9.876, 3.991], [3.446, 2.073, 5.792], [3.491, 1.202, 0.627], [0.558, 4.253, 0.927], [0.474, 4.089, 4.634], [9.095, 2.966, 6.879], [4.831, 2.386, 8.656], [4.671, 5.009, 0.437], [9.245, 8.472, 6.305], [1.121, 2.05, 8.844], [6.149, 4.115, 6.022], [9.272, 1.522, 0.755], [6.454, 0.462, 10.598], [5.778, 10.557, 3.34], [8.498, 5.855, 4.105], [7.136, 7.858, 1.072], [10.736, 5.625, 7.471], [7.8, 5.774, 8.857], [0.985, 8.653, 8.262]], "Zn": [[0.373, 7.252, 2.636], [4.688, 3.062, 3.064], [2.168, 6.714, 10.458], [4.254, 5.949, 7.96], [1.489, 1.705, 2.899], [9.228, 10.764, 8.89], [2.028, 6.957, 5.426], [9.086, 9.718, 3.292], [10.1, 7.078, 10.34]]}}, "run_times": ["r²SCAN response to a field in our DFT code, 4 runs (99 atoms): 25 to 31 s each on one H100."]}